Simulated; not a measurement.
{"material": "TiAl(101) on HfC(001) (rock salt structure)", "family": "metal films on conducting carbides and nitrides", "design": {"metal": "TiAl(101)", "substrate": "HfC(001)"}, "interface": "TiAl(101) on HfC(001) (rock salt structure)", "metal_structure": "L1₀", "model": "A clean film on a clean face, at 0 K. It is strained to a common cell with at least six of its atoms to a layer, and never to a smaller one or a multiple of that, even where the two lattices match, so it usually meets the face at many different sites. The work of adhesion is the work to part them, or twice the metal's surface energy if that is less. The contact angle follows from it by the Young–Dupré equation.", "method": "r²SCAN+rVV10 with PAW at 450 eV, in the DFT code. The learned potential PET-MAD searched for the face's reconstruction and the film's placing, and DFT relaxed the lowest that it found, with the ceramic's lower half held and the film's outer layers rigid. There is no dipole correction. Each material's crystal and surface energy, and an insulator's band edges, were calculated once beforehand, and aren't among this design's timed runs.", "check_against_measurements": {"summary": "The work of adhesion was compared with published wetting, mostly read at second hand (Samsonov 1980, Xiao 1996, Nicholas 1998, Frage 2002, and others). Nearly all is of liquid drops, whose works were divided by 0.78, the median ratio of the liquids' measured tensions to the calculated surface energies. Only six pairs on these crystals were scored, too few for a verdict. Changes between Ag, Cu, Co and Ni on TiN were 0.89 J/m² off, against 1.68 for predicting none. The one change of substrate was 2.7 J/m² off, against a single doubtful angle for Co on ZrN, so the least change is supported only for a change of metal. On TiN and TiC, Ag, Cu, Co and Sn came out 0.5 to 1.2 J/m² too high. Pairs that reacted in the laboratory or were disputed were left out, though some are allowed here, such as Co on TiC. The angle was not scored, and the height is unchecked. Those six are all on the rock salt structure. Two that were found later, Cu on Mo₂C and Ag on Ti₂SnC, were missed by 0.1 and 0.2 J/m². The second was calculated to wet fully, so its value is just twice silver's surface energy. The other structures are unchecked, as are films of Sb, Bi and compounds.", "properties": {"work of adhesion": {"bar": "missed, with an error in a change of 1.30 J/m² where at most 0.45 was allowed, on 4 independent changes where 8 were needed", "least_change_taken_as_resolved": "1.5 J/m²"}}}, "warnings": ["The film is perfectly ordered, and none of its elements is let gather at a face. Its contact angle is only formal."], "work_of_adhesion_J_per_m2": 2.57, "work_to_part_J_per_m2": 2.57, "work_to_part_before_sides_relax_J_per_m2": 3.3, "work_to_part_by_PET_MAD_J_per_m2": 2.14, "given_back_as_sides_relax_J_per_m2": {"film": 0.37, "ceramic": 0.36}, "contact_angle_degrees": 75, "metal_surface_energy_J_per_m2": 2.05, "ceramic_surface_energy_mean_of_both_faces_J_per_m2": 2.18, "first_layer_above_highest_ceramic_atom_angstrom": 1.79, "first_layer_to_nearest_ceramic_atom": {"Al–C": {"least_angstrom": 2.11, "mean_angstrom": 2.53, "film_atoms": 7, "film_atoms_near_the_least": 5, "near_means_within_angstrom": 0.35}, "Al–Hf": {"least_angstrom": 2.78, "mean_angstrom": 2.84, "film_atoms": 7, "film_atoms_near_the_least": 7, "near_means_within_angstrom": 0.35}, "Ti–C": {"least_angstrom": 2.18, "mean_angstrom": 2.43, "film_atoms": 7, "film_atoms_near_the_least": 5, "near_means_within_angstrom": 0.35}, "Ti–Hf": {"least_angstrom": 2.73, "mean_angstrom": 2.86, "film_atoms": 7, "film_atoms_near_the_least": 7, "near_means_within_angstrom": 0.35}}, "in_the_top_angstrom_of_a_cell_of_the_bare_face": "1 C and 1 Hf", "area_angstrom2": 96.5, "film_principal_strains": [0.0343, -0.0374], "angle_as_laid_between_film_shortest_in_plane_bond_and_face_shortest_repeat_degrees": 31.0, "k_mesh": [3, 3, 1], "crystals": ["TiAl is indexed in P4/mmm, with a = 2.806 Å, c = 4.057 Å, as DFT relaxed it. It started from the Materials Project's entry mp-1953, which PET-MAD relaxed first."], "structure_relaxed_by_PET_MAD": {"cell_angstrom": [[-9.822, 0.0, 0.0], [-3.274, -9.822, 0.0], [0.0, 0.0, 27.253]], "elements": ["C", "C", "C", "C", "C", "C", "C", "C", "C", "Hf", "Hf", "Hf", "Hf", "Hf", "Hf", "Hf", "Hf", "Hf", "C", "C", "C", "C", "C", "C", "C", "C", "C", "Hf", "Hf", "Hf", "Hf", "Hf", "Hf", "Hf", "Hf", "Hf", "C", "C", "C", "C", "C", "C", "C", "C", "C", "Hf", "Hf", "Hf", "Hf", "Hf", "Hf", "Hf", "Hf", "Hf", "C", "C", "C", "C", "C", "C", "C", "C", "C", "Hf", "Hf", "Hf", "Hf", "Hf", "Hf", "Hf", "Hf", "Hf", "Ti", "Ti", "Ti", "Ti", "Ti", "Ti", "Ti", "Al", "Al", "Al", "Al", "Al", "Al", "Al", "Ti", "Ti", "Ti", "Ti", "Ti", "Ti", "Ti", "Al", "Al", "Al", "Al", "Al", "Al", "Al", "Ti", "Ti", "Ti", "Ti", "Ti", "Ti", "Ti", "Al", "Al", "Al", "Al", "Al", "Al", "Al", "Ti", "Ti", "Ti", "Ti", "Ti", "Ti", "Ti", "Al", "Al", "Al", "Al", "Al", "Al", "Al"], "positions_angstrom": [[-8.185, -4.912, 5.5], [-8.185, -1.638, 5.5], [-4.911, -4.912, 5.5], [-4.911, -1.638, 5.5], [-8.185, -8.186, 5.5], [-1.637, -4.912, 5.5], [-1.637, -1.638, 5.5], [-4.911, -8.186, 5.5], [-11.459, -8.186, 5.5], [-9.822, -6.548, 5.581], [-9.822, -3.274, 5.581], [-6.548, -6.548, 5.581], [-6.548, -3.274, 5.581], [-9.822, -9.822, 5.581], [-3.274, -6.548, 5.581], [-3.274, -3.274, 5.581], [-6.548, -9.822, 5.581], [-3.274, -9.822, 5.581], [-9.822, -6.548, 7.819], [-9.822, -3.274, 7.819], [-6.548, -6.548, 7.819], [-6.548, -3.274, 7.819], [-6.548, 0.0, 7.819], [-3.274, -6.548, 7.819], [-3.274, -3.274, 7.819], [-3.274, 0.0, 7.819], [0.0, 0.0, 7.819], [-8.185, -4.911, 7.819], [-8.185, -1.637, 7.819], [-4.911, -4.911, 7.819], [-4.911, -1.637, 7.819], [-8.185, -8.185, 7.819], [-1.637, -4.911, 7.819], [-1.637, -1.637, 7.819], [-4.911, -8.185, 7.819], [-11.459, -8.185, 7.819], [-8.182, -4.91, 10.164], [-8.197, -1.625, 10.175], [-4.905, -4.916, 10.12], [-4.917, -1.633, 10.118], [-8.202, -8.184, 10.163], [-1.647, -4.929, 10.14], [-1.616, -1.628, 10.119], [-4.893, -8.191, 10.11], [-11.465, -8.196, 10.143], [-9.809, -6.541, 10.124], [-9.822, -3.274, 10.134], [-6.559, -6.543, 10.119], [-6.55, -3.266, 10.108], [-6.559, 0.0, 10.116], [-3.276, -6.556, 10.091], [-3.262, -3.276, 10.104], [-3.276, 0.012, 10.09], [0.011, -0.003, 10.041], [-9.834, -6.534, 12.605], [-9.874, -3.304, 12.532], [-6.507, -6.573, 12.507], [-6.511, -3.262, 12.508], [-9.843, -9.867, 12.697], [-3.292, -6.574, 12.678], [-3.258, -3.22, 12.486], [-6.514, -9.807, 12.361], [-3.232, -9.747, 13.052], [-8.146, -4.874, 12.382], [-8.184, -1.66, 12.413], [-4.894, -4.897, 12.303], [-4.873, -1.636, 12.276], [-8.186, -8.194, 12.402], [-11.481, -4.937, 12.336], [-1.658, -1.644, 12.31], [-4.947, -8.191, 12.278], [-11.441, -8.166, 12.34], [-18.885, -10.982, 14.828], [-16.025, -6.763, 14.626], [-16.313, -12.565, 14.653], [-13.419, -8.13, 14.74], [-13.721, -13.551, 14.643], [-21.069, -9.63, 14.817], [-21.644, -15.418, 15.048], [-18.505, -8.294, 15.158], [-19.057, -13.788, 14.715], [-16.235, -9.698, 14.454], [-16.597, -15.247, 14.741], [-13.739, -10.849, 14.826], [-10.928, -6.787, 14.741], [-21.228, -12.461, 15.079], [-16.768, -8.052, 17.165], [-17.27, -13.671, 17.096], [-14.48, -9.442, 17.094], [-14.959, -15.068, 16.998], [-12.177, -10.888, 17.161], [-19.174, -6.687, 17.214], [-19.583, -12.288, 17.173], [-19.437, -9.524, 17.198], [-19.843, -15.084, 17.109], [-17.038, -10.861, 17.012], [-14.25, -6.654, 17.043], [-14.72, -12.276, 17.075], [-11.917, -8.066, 17.118], [-22.22, -13.705, 17.184], [-17.749, -9.382, 19.445], [-18.217, -14.995, 19.445], [-15.41, -10.785, 19.445], [-12.604, -6.576, 19.445], [-13.072, -12.188, 19.445], [-20.088, -7.979, 19.445], [-20.555, -13.591, 19.445], [-20.321, -10.785, 19.445], [-17.515, -6.575, 19.445], [-17.983, -12.188, 19.445], [-15.176, -7.979, 19.445], [-15.644, -13.591, 19.445], [-12.838, -9.382, 19.445], [-23.128, -14.994, 19.445], [-18.657, -10.744, 21.753], [-15.851, -6.535, 21.753], [-16.318, -12.147, 21.753], [-13.512, -7.938, 21.753], [-13.98, -13.55, 21.753], [-20.996, -9.341, 21.753], [-21.463, -14.954, 21.753], [-18.423, -7.938, 21.753], [-18.891, -13.55, 21.753], [-16.084, -9.341, 21.753], [-16.552, -14.954, 21.753], [-13.746, -10.744, 21.753], [-10.94, -6.535, 21.753], [-21.23, -12.147, 21.753]]}, "structure_relaxed_by_DFT": {"cell_angstrom": [[-9.822, 0.0, 0.0], [-3.274, -9.822, 0.0], [0.0, 0.0, 27.253]], "elements": ["C", "C", "C", "C", "C", "C", "C", "C", "C", "Hf", "Hf", "Hf", "Hf", "Hf", "Hf", "Hf", "Hf", "Hf", "C", "C", "C", "C", "C", "C", "C", "C", "C", "Hf", "Hf", "Hf", "Hf", "Hf", "Hf", "Hf", "Hf", "Hf", "C", "C", "C", "C", "C", "C", "C", "C", "C", "Hf", "Hf", "Hf", "Hf", "Hf", "Hf", "Hf", "Hf", "Hf", "C", "C", "C", "C", "C", "C", "C", "C", "C", "Hf", "Hf", "Hf", "Hf", "Hf", "Hf", "Hf", "Hf", "Hf", "Ti", "Ti", "Ti", "Ti", "Ti", "Ti", "Ti", "Al", "Al", "Al", "Al", "Al", "Al", "Al", "Ti", "Ti", "Ti", "Ti", "Ti", "Ti", "Ti", "Al", "Al", "Al", "Al", "Al", "Al", "Al", "Ti", "Ti", "Ti", "Ti", "Ti", "Ti", "Ti", "Al", "Al", "Al", "Al", "Al", "Al", "Al", "Ti", "Ti", "Ti", "Ti", "Ti", "Ti", "Ti", "Al", "Al", "Al", "Al", "Al", "Al", "Al"], "positions_angstrom": [[-8.185, -4.912, 5.5], [-8.185, -1.638, 5.5], [-4.911, -4.912, 5.5], [-4.911, -1.638, 5.5], [-8.185, -8.186, 5.5], [-1.637, -4.912, 5.5], [-1.637, -1.638, 5.5], [-4.911, -8.186, 5.5], [-11.459, -8.186, 5.5], [-9.822, -6.548, 5.581], [-9.822, -3.274, 5.581], [-6.548, -6.548, 5.581], [-6.548, -3.274, 5.581], [-9.822, -9.822, 5.581], [-3.274, -6.548, 5.581], [-3.274, -3.274, 5.581], [-6.548, -9.822, 5.581], [-3.274, -9.822, 5.581], [-9.822, -6.548, 7.819], [-9.822, -3.274, 7.819], [-6.548, -6.548, 7.819], [-6.548, -3.274, 7.819], [-6.548, 0.0, 7.819], [-3.274, -6.548, 7.819], [-3.274, -3.274, 7.819], [-3.274, 0.0, 7.819], [0.0, 0.0, 7.819], [-8.185, -4.911, 7.819], [-8.185, -1.637, 7.819], [-4.911, -4.911, 7.819], [-4.911, -1.637, 7.819], [-8.185, -8.185, 7.819], [-1.637, -4.911, 7.819], [-1.637, -1.637, 7.819], [-4.911, -8.185, 7.819], [-11.459, -8.185, 7.819], [-8.18, -4.902, 10.163], [-8.187, -1.629, 10.166], [-4.906, -4.908, 10.118], [-4.912, -1.632, 10.112], [-8.199, -8.177, 10.159], [-1.636, -4.922, 10.128], [-1.615, -1.628, 10.116], [-4.896, -8.188, 10.111], [-11.456, -8.191, 10.142], [-9.802, -6.54, 10.113], [-9.813, -3.27, 10.126], [-6.561, -6.534, 10.12], [-6.546, -3.275, 10.102], [-6.555, 0.002, 10.109], [-3.274, -6.552, 10.086], [-3.264, -3.285, 10.092], [-3.278, 0.011, 10.096], [0.016, -0.002, 10.041], [-9.837, -6.522, 12.646], [-9.872, -3.294, 12.527], [-6.501, -6.568, 12.492], [-6.501, -3.245, 12.546], [-9.832, -9.869, 12.695], [-3.277, -6.569, 12.619], [-3.258, -3.23, 12.459], [-6.513, -9.802, 12.385], [-3.238, -9.766, 13.005], [-8.136, -4.867, 12.418], [-8.171, -1.653, 12.423], [-4.889, -4.91, 12.322], [-4.861, -1.64, 12.285], [-8.177, -8.182, 12.422], [-11.49, -4.934, 12.33], [-1.656, -1.642, 12.317], [-4.939, -8.196, 12.294], [-11.451, -8.164, 12.354], [-18.92, -11.023, 14.805], [-15.998, -6.769, 14.643], [-16.285, -12.573, 14.648], [-13.41, -8.11, 14.747], [-13.691, -13.509, 14.61], [-21.082, -9.654, 14.818], [-21.628, -15.424, 15.084], [-18.512, -8.314, 15.169], [-19.045, -13.798, 14.732], [-16.244, -9.685, 14.494], [-16.613, -15.256, 14.758], [-13.742, -10.833, 14.826], [-10.907, -6.799, 14.751], [-21.219, -12.468, 15.084], [-16.791, -8.05, 17.194], [-17.274, -13.677, 17.128], [-14.505, -9.444, 17.086], [-14.977, -15.087, 16.984], [-12.213, -10.915, 17.166], [-19.203, -6.716, 17.235], [-19.606, -12.311, 17.174], [-19.453, -9.551, 17.194], [-19.849, -15.099, 17.129], [-17.063, -10.874, 17.021], [-14.261, -6.66, 17.058], [-14.734, -12.277, 17.065], [-11.943, -8.076, 17.124], [-22.234, -13.718, 17.188], [-17.779, -9.391, 19.441], [-18.246, -15.004, 19.441], [-15.44, -10.794, 19.441], [-12.634, -6.585, 19.441], [-13.102, -12.198, 19.441], [-20.117, -7.988, 19.441], [-20.585, -13.601, 19.441], [-20.351, -10.794, 19.441], [-17.545, -6.585, 19.441], [-18.013, -12.197, 19.441], [-15.206, -7.988, 19.441], [-15.674, -13.601, 19.441], [-12.868, -9.391, 19.441], [-23.158, -15.004, 19.441], [-18.687, -10.753, 21.749], [-15.881, -6.544, 21.749], [-16.348, -12.157, 21.749], [-13.542, -7.947, 21.749], [-14.01, -13.56, 21.749], [-21.026, -9.35, 21.749], [-21.493, -14.963, 21.749], [-18.453, -7.947, 21.749], [-18.921, -13.56, 21.749], [-16.114, -9.35, 21.749], [-16.582, -14.963, 21.749], [-13.776, -10.753, 21.749], [-10.97, -6.544, 21.749], [-21.259, -12.157, 21.749]]}, "notes_on_the_results": {"warnings": ["The ceramic's top, from which the height is taken, is at its highest C, and 0.57 Å above the bare face's. Of the atoms in its outer 1 Å, 5 of 9 C have risen by 0.11 to 0.57 Å. The rest have kept their heights within 0.1 Å."]}, "run_times": ["search of a film's placings with PET-MAD (128 atoms): 86 s on 16 vCPUs (AMD EPYC).", "r²SCAN+rVV10 relaxation of a slab, 5 runs (56 to 128 atoms): 34 to 416 s each on 16 vCPUs (AMD EPYC, Intel Xeon)."]}